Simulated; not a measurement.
{"formula": "BaMn2Sb2", "space_group": "I4/mmm", "property": "relaxed structure and ground state", "method": {"name": "revPBE", "program": "dft", "in_general": "The crystal is relaxed with density functional theory in a plane-wave PAW code, using revPBE, a GGA functional, with spin. DFT starts from a learned potential's guess (PET-MAD or PET-OMat) where that lies near the starting structure, and from the starting structure too where the guess goes far. A few collinear magnetic orders are tried wherever a moment survives, and the relaxation keeps the starting symmetry unless such an order lowers it. All this is at 0 K, for perfectly ordered crystals, without zero-point energy, spin–orbit coupling, a Hubbard U or long-range dispersion forces."}, "structure": {"cell": {"a": 4.432, "c": 14.329}, "sites": [["Ba", "2a", 0, 0, 0], ["Mn", "4d", 0, 0.5, 0.25], ["Sb", "4e", 0, 0, 0.3627]], "relaxed_in": "revPBE", "starting_structure": "a calculated one from the Materials Project", "before_relaxation": {"space_group": "I4/mmm", "cell": {"a": 4.53, "c": 12.944}, "sites": [["Ba", "2a", 0, 0, 0], ["Mn", "4d", 0, 0.5, 0.25], ["Sb", "4e", 0, 0, 0.3638]]}}, "values": {"volume_Å3_per_atom": 28.15, "density_g_per_cm3": 5.79, "formation_energy_eV_per_atom": -0.461, "band_gap_eV": 0.27, "least_direct_gap_eV": 0.47, "magnetic_order": "antiferromagnetic", "net_spin_moment_μB_per_formula_unit": 0.0, "largest_atomic_spin_moment_μB": 3.83}, "notes_on_the_results": {"notes": ["Relaxed BaMn₂Sb₂: space group I4/mmm, 5 atoms in the primitive cell, 28.15 Å³ per atom, 5.79 g/cm³", "Neighbours: Ba has 8 Sb at 3.70 Å. Mn has 4 Sb at 2.74 Å and 4 Mn at 3.13 Å. Sb has 4 Mn at 2.74 Å and 4 Ba at 3.70 Å. The shortest Sb–Sb distance is 3.94 Å.", "Formation energy: −0.461 eV per atom, from bcc Ba (space group Im-3m), α-Mn (space group I-43m, taken as ferrimagnetic, unlike the real metal) and rhombohedral Sb (space group R-3m).", "Magnetism: antiferromagnetic, with no net moment. Spins are opposed in all of the Mn–Mn pairs at 3.13 Å and in none at 4.43 Å. The spins form alternating (101) layers, 2.1 Å apart. The moments within atomic spheres, whose radii are about 0.4 of each atom's shortest bond and so grow with it, are Mn ±3.83 μB.", "This is the lowest state found from 18 collinear starts. On one structure close to the final one, rougher runs with fewer k-points give the states these energies in meV per Mn, by the share of Mn–Mn pairs that are opposed: this order (all at 3.13 Å and all at 7.16 Å), −319; all at 3.13 Å and none at 7.16 Å, −297; half at 3.13 Å and none at 7.16 Å, −210; half at 3.13 Å and half at 7.16 Å, −165; parallel, 0. With each relaxed and with the full k-points, this state lies 296 meV per Mn below parallel spins. The list leaves out further states, from −1.7 up.", "Band gap (revPBE): 0.27 eV, indirect, from a point near k = (0.05, 0.05, 0) to a point near k = (0, 0, 0.56). At their nearest, the two edges' k-points lie 0.26 Å⁻¹ apart. The least direct gap is 0.47 eV, at a point near k = (0, 0, 0.56). Here k is in the reciprocal axes of the conventional cell."]}, "run_times": {"this_calculation": ["revPBE single point, 26 runs (spin-polarised): from 5 s (5 atoms, 75 k-points) to 30 s (10 atoms, 144 k-points, light settings) on 4 vCPUs, summing to 4.5 min.", "revPBE relaxation, 4 runs (spin-polarised): from 12 s (5 atoms, 147 k-points, 2 steps) to 25 s (5 atoms, 256 k-points, 6 steps) on 4 vCPUs, summing to 71 s.", "revPBE relaxation (10 atoms, 128 k-points, spin-polarised, 6 steps): 7 s on 16 vCPUs (AMD EPYC).", "revPBE single point with band energies, 4 runs (5 atoms, 288 k-points, spin-polarised): from 10 s (bands at 18 k-points) to 37 s (bands at 87 k-points) on 4 vCPUs, summing to 88 s.", "Together these used 31 vCPU-minutes."]}}